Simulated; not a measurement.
{"formula": "Rb3K3Bi2", "space_group": "P3m1", "property": "electric field gradients and quadrupole couplings", "method": {"name": "r²SCAN+rVV10", "program": "dft", "known_error": "In our tests on 74 crystals, 83 quadrupole couplings of various elements lay typically 10% from the measured ones, and within 25% four times in five, though small ones can be far off."}, "notes": ["The gradients are for atoms at rest. Vzz is the tensor's principal value of largest size. A coupling is the size of eQVzz/h, for the isotope's tabulated quadrupole moment Q (Stone, IAEA, INDC(NDS)-0833, 2021, and for Bi arXiv:2503.19488). A site's number counts its element's sites in the structure's order. The gradients are calculated with harder PAW data than usual, which can change the gradients at elements other than Bi by about a tenth.", "Spin–orbit coupling is left out, which can move the gradients at and beside Bi. In our tests it moved some heavy elements' by next to nothing, and Bi's in Bi₂Se₃ by over half.", "The remaining notes are on the crystal's structure and ground state.", "Without spin–orbit coupling, the gap in r²SCAN+rVV10 of a compound of Pb, Bi or Po can be far wider than the real one, as it is in PbTe and Bi₂Te₃.", "With spin–orbit coupling a gap in r²SCAN+rVV10 is usually too narrow, so it needn't be nearer the real one than the gap without."], "structure": {"cell": {"a": 6.342, "c": 10.921}, "sites": [["Rb", "1a", 0, 0, 0], ["Rb", "1a", 0, 0, 0.4849], ["Rb", "1b", "1/3", "2/3", 0.6586], ["K", "1b", "1/3", "2/3", 0.3241], ["K", "1c", "2/3", "1/3", 0.1628], ["K", "1c", "2/3", "1/3", 0.8252], ["Bi", "1b", "1/3", "2/3", -0.0025], ["Bi", "1c", "2/3", "1/3", 0.4911]], "relaxed_in": "r²SCAN+rVV10", "starting_structure": "a calculated one from the Open Quantum Materials Database"}, "values": {"sites": {"Rb1": {"Vzz_1e21_V_per_m2": 8.13, "asymmetry": 0.0, "isotope": "87Rb", "quadrupole_coupling_size_MHz": 26.3, "highest_NQR_line_MHz": 13.1}, "Rb2": {"Vzz_1e21_V_per_m2": 8.15, "asymmetry": 0.0, "isotope": "87Rb", "quadrupole_coupling_size_MHz": 26.3, "highest_NQR_line_MHz": 13.2}, "Rb3": {"Vzz_1e21_V_per_m2": -2.15, "asymmetry": 0.0, "isotope": "87Rb", "quadrupole_coupling_size_MHz": 6.94, "highest_NQR_line_MHz": 3.47}, "K1": {"Vzz_1e21_V_per_m2": -1.11, "asymmetry": 0.0, "isotope": "39K", "quadrupole_coupling_size_MHz": 1.62, "highest_NQR_line_MHz": 0.808}, "K2": {"Vzz_1e21_V_per_m2": -1.13, "asymmetry": 0.0, "isotope": "39K", "quadrupole_coupling_size_MHz": 1.65, "highest_NQR_line_MHz": 0.827}, "K3": {"Vzz_1e21_V_per_m2": -1.2, "asymmetry": 0.0, "isotope": "39K", "quadrupole_coupling_size_MHz": 1.75, "highest_NQR_line_MHz": 0.876}, "Bi1": {"Vzz_1e21_V_per_m2": 2.81, "asymmetry": 0.0, "Vzz_axis": "along c (along its bonds to K and Rb)", "isotope": "209Bi", "quadrupole_coupling_size_MHz": 28.6, "highest_NQR_line_MHz": 4.77}, "Bi2": {"Vzz_1e21_V_per_m2": 10.0, "asymmetry": 0.0, "Vzz_axis": "along c (towards a neighbouring K)", "isotope": "209Bi", "quadrupole_coupling_size_MHz": 102, "highest_NQR_line_MHz": 17.1}}}, "ground_state": {"method": "r²SCAN+rVV10", "program": "dft", "energy_above_hull_meV_per_atom": 35, "magnetic_order": "none"}, "notes_on_the_results": {"notes": ["By Löwdin's projections, Bi1's p orbital along the axis of Vzz holds 1.55 electrons, and the two across it 1.57 each on average; Bi2's p orbital along the axis of Vzz holds 1.54 electrons, and the two across it 1.58 each on average. These counts move charge from anions to cations, so they compare only between sites with like neighbours, and to about 0.03 electron. In our tests an imbalance of under 0.2 electron followed the gradient poorly.", "The remaining notes are on the crystal's structure and ground state.", "Spin–orbit coupling takes the ground state's density of states at the Fermi level from 0.00 to 1.03 per eV per atom."]}, "run_times": {"this_property": ["r²SCAN+rVV10 single point with electric field gradients (8 atoms, 144 k-points, 800 eV cutoff): 1.7 min on 4 vCPUs (Intel Xeon).", "r²SCAN+rVV10 single point (8 atoms, 144 k-points): 51 s on 4 vCPUs (Intel Xeon).", "Together these used 10 vCPU-minutes."]}}